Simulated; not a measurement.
{"material": "amorphous Bi₆₉Te₃₁ oxide", "family": "optical oxide films and glasses", "design": {"base": "Bi", "second": "Te", "second_percent": 31, "third": null, "third_percent": 0, "fourth": null, "fourth_percent": 0}, "nominal_atomic_percent": {"Bi": 25.99, "O": 62.34, "Te": 11.68}, "method": "One cell of this glass, which learned potentials quenched from the melt and DFT then relaxed. One cell's values scatter about the glass's. Springs kept the hot anions from pairing. So fast a quench leaves more disorder than a real glass has, and the composition may really crystallise or unmix. VASP then calculated the cells in r²SCAN+rVV10 at one k-point, without spin. A cell counts as relaxed if no force is over 0.15 eV/Å. A learned potential proposes how the ions follow a strain or a field, and directions in which it slides are pinned. That can leave one cell's modulus a fifth too high. The moduli are Voigt's averages, an upper bound. Neighbours are counted within 1.32 times the cation's usual distance to its three nearest anions, and their means are over the cations. The mean bond length averages each kind of bond's median. The formation energy is from the elements' crystals and molecules, whose runs had their own cutoff and k-meshes, with no correction. The electrons' responses are plain r²SCAN's. The spectrum is of independent electrons on a finer mesh, with the empty bands raised by HSE06's shift. Tauc's line is fitted where α is 30,000 to 200,000 per cm, and no gap is given where it ends well below the cells' lowest transitions. The index is at 633 nm, from ε∞ in a finite field, with that spectrum's dispersion.", "check_against_measurements": {"summary": "Against measurements on dense films and bulk glasses of oxides and oxynitrides, this method's mean error, and its root-mean-square error in a change, were: density 1% low and 5% (45 cases); Young's modulus 18% low and 21% (29 cases); index 1% high and 3% (34 cases); dielectric constant κ 3% low and 37% (76 cases); Tauc gap 13% low and 23% (31 cases, and 1 with no value). Over amorphous materials of all sorts, they were 1% high and 2% for 50 bond lengths, and 1% high and 13% for 53 coordination numbers. No formation energy or thermal conductivity was compared.", "properties": {"density": {"bar": "met", "least_change_taken_as_resolved": "12%"}, "Young's modulus": {"bar": "missed, with an error in a change of 21% (23% among films), against a bar of 11% and 64% for predicting no change", "least_change_taken_as_resolved": "26%"}, "refractive index": {"bar": "missed, with an error in a change of 4.1% among films, against a bar of 3.5% and 19% for predicting no change", "least_change_taken_as_resolved": "7%"}, "dielectric constant κ": {"bar": "missed, with an error in a change of 37% (45% among films), against a bar of 15% and 90% for predicting no change", "least_change_taken_as_resolved": "57%"}, "Tauc gap": {"bar": "missed, with an error in a change of 23%, against a bar of 9% and 39% for predicting no change", "least_change_taken_as_resolved": "26%"}, "mean bond length": {"bar": "missed, with an error in a change of 2.7% among films, against a bar of 2% and 22% for predicting no change", "least_change_taken_as_resolved": "4%"}, "mean coordination number": {"bar": "missed, with an error in a change of 13% (15% among films), against a bar of 10% and 69% for predicting no change", "least_change_taken_as_resolved": "17%"}}}, "atoms_in_the_cell": {"Bi": 26, "O": 63, "Te": 12}, "density_g_per_cm3": 7.686, "youngs_modulus_gpa": 40.954, "mean_coordination": 5.184, "mean_bond_length_angstrom": 2.224, "formation_energy_ev_per_atom": -1.259, "bulk_modulus_gpa": 32.894, "shear_modulus_gpa": 15.843, "failures": [], "structure_from_the_learned_potential": {"cubic_cell_side_angstrom": 12.059, "positions_angstrom": {"Bi": [[4.442, 3.139, 3.619], [11.621, 10.961, 11.048], [7.927, 2.577, 9.273], [2.587, 0.542, 5.424], [6.213, 8.318, 6.341], [7.81, 11.838, 11.86], [7.372, 5.976, 8.922], [10.415, 0.381, 8.104], [6.013, 2.79, 0.252], [11.194, 2.609, 11.46], [4.927, 9.728, 2.9], [6.396, 11.853, 7.311], [2.008, 0.675, 9.229], [0.242, 9.514, 5.471], [7.49, 3.586, 5.931], [2.671, 0.294, 0.596], [6.735, 6.287, 3.314], [11.1, 6.93, 2.818], [10.833, 4.971, 8.902], [1.889, 8.905, 1.333], [9.545, 6.496, 5.807], [3.414, 6.896, 4.523], [9.341, 3.527, 2.659], [4.707, 9.919, 10.556], [8.478, 5.593, 0.008], [1.457, 5.354, 11.465]], "O": [[5.421, 7.82, 4.255], [7.938, 8.192, 4.694], [0.283, 0.167, 4.829], [8.649, 4.831, 7.576], [7.173, 4.606, 10.596], [11.871, 4.042, 6.85], [8.016, 1.761, 11.203], [7.34, 4.092, 1.362], [7.247, 10.345, 3.037], [3.495, 10.306, 1.121], [5.764, 4.422, 7.848], [2.029, 5.716, 7.815], [7.29, 0.391, 5.419], [4.962, 10.096, 5.94], [0.959, 11.053, 1.098], [4.682, 2.266, 6.345], [9.393, 5.669, 2.737], [6.547, 2.674, 3.84], [2.366, 10.408, 5.377], [1.043, 9.222, 10.936], [6.439, 11.162, 10.465], [5.561, 1.848, 9.04], [1.112, 1.491, 6.92], [11.514, 6.667, 7.036], [0.876, 0.788, 11.197], [3.944, 7.715, 6.53], [9.233, 6.117, 10.035], [2.744, 7.916, 9.446], [3.237, 11.558, 10.539], [8.254, 0.759, 8.022], [0.294, 3.976, 10.294], [1.269, 7.651, 5.21], [0.363, 9.974, 3.351], [9.34, 8.548, 2.213], [7.057, 5.57, 5.275], [1.326, 3.099, 4.781], [1.867, 0.655, 2.821], [0.217, 6.652, 10.08], [5.054, 0.311, 3.624], [1.153, 3.285, 0.542], [4.927, 9.747, 8.449], [5.685, 8.176, 1.409], [0.43, 11.333, 9.027], [3.244, 5.192, 10.266], [3.285, 11.802, 7.43], [0.923, 5.431, 2.313], [11.54, 2.868, 2.688], [5.623, 7.451, 10.71], [8.965, 7.772, 7.628], [11.376, 5.636, 4.595], [3.184, 7.41, 0.225], [10.162, 10.402, 7.372], [4.342, 2.839, 1.594], [10.16, 2.826, 9.444], [3.118, 8.42, 3.078], [9.903, 11.92, 10.037], [6.459, 0.827, 1.092], [10.773, 8.995, 9.677], [7.523, 10.008, 7.208], [10.573, 8.207, 4.603], [10.107, 4.306, 0.295], [9.253, 3.662, 4.816], [4.838, 5.238, 3.364]], "Te": [[3.53, 6.366, 8.724], [0.168, 11.856, 2.887], [9.023, 9.426, 8.538], [0.576, 8.345, 9.316], [3.388, 9.806, 7.125], [8.9, 9.554, 3.723], [11.947, 2.432, 5.775], [6.885, 0.669, 3.574], [4.966, 6.816, 0.276], [0.743, 5.769, 5.95], [1.227, 3.574, 2.45], [4.492, 3.027, 8.043]]}}, "structure_relaxed_by_dft": {"cubic_cell_side_angstrom": 11.987, "positions_angstrom": {"Bi": [[4.397, 3.032, 3.58], [11.555, 10.837, 10.981], [7.925, 2.612, 9.208], [2.561, 0.592, 5.383], [6.208, 8.3, 6.316], [7.843, 11.714, 11.705], [7.38, 6.008, 8.876], [10.355, 0.378, 8.065], [6.013, 2.731, 0.212], [11.187, 2.545, 11.418], [4.847, 9.624, 2.921], [6.334, 11.811, 7.266], [1.989, 0.696, 9.155], [0.208, 9.522, 5.479], [7.228, 3.374, 5.84], [2.692, 0.315, 0.593], [6.598, 6.182, 3.311], [10.988, 6.966, 2.825], [10.835, 4.916, 8.849], [1.874, 8.824, 1.278], [9.278, 6.011, 5.725], [3.344, 6.819, 4.533], [9.234, 3.548, 2.637], [4.701, 9.854, 10.484], [8.45, 5.598, 0.022], [1.602, 5.269, 11.34]], "O": [[5.322, 7.743, 4.254], [7.774, 8.204, 4.618], [0.255, 0.157, 4.773], [8.667, 4.8, 7.565], [7.158, 4.586, 10.551], [11.728, 3.98, 6.802], [8.019, 1.755, 11.146], [7.3, 4.079, 1.34], [7.154, 10.554, 3.185], [3.517, 10.213, 1.09], [5.631, 4.434, 7.771], [2.268, 5.573, 7.702], [7.222, 0.535, 5.36], [4.925, 10.08, 5.874], [0.989, 10.962, 1.093], [4.649, 2.286, 6.295], [9.26, 5.7, 2.794], [6.523, 2.965, 3.824], [2.345, 10.358, 5.339], [1.071, 9.144, 10.849], [6.433, 11.116, 10.301], [5.589, 1.875, 8.953], [1.029, 1.42, 6.91], [11.434, 6.553, 7.101], [0.851, 0.782, 11.153], [3.853, 7.744, 6.511], [9.225, 6.124, 10.001], [2.742, 7.825, 9.396], [3.205, 11.478, 10.464], [8.192, 0.795, 7.96], [0.402, 3.855, 10.221], [1.152, 7.607, 5.207], [0.319, 9.924, 3.328], [9.231, 8.698, 2.249], [6.964, 5.541, 5.348], [1.342, 2.975, 4.81], [1.867, 0.66, 2.797], [0.281, 6.572, 10.045], [5.058, 0.462, 3.551], [1.19, 3.194, 0.599], [4.914, 9.653, 8.366], [5.669, 8.052, 1.484], [0.405, 11.263, 8.971], [3.45, 5.162, 10.16], [3.292, 11.779, 7.398], [0.803, 5.508, 2.081], [11.459, 2.949, 2.729], [5.72, 7.47, 10.7], [8.799, 7.681, 7.572], [11.342, 5.591, 4.532], [3.218, 7.328, 0.214], [10.127, 10.289, 7.304], [4.303, 2.803, 1.523], [10.185, 2.684, 9.359], [3.024, 8.374, 3.092], [9.775, 11.749, 9.972], [6.452, 0.74, 1.064], [10.738, 8.883, 9.599], [7.512, 9.987, 7.114], [10.424, 8.235, 4.597], [10.043, 4.262, 0.384], [9.122, 3.82, 4.89], [4.662, 5.219, 3.333]], "Te": [[3.666, 6.374, 8.628], [0.174, 11.787, 2.836], [8.972, 9.326, 8.457], [0.616, 8.252, 9.234], [3.363, 9.767, 7.064], [8.946, 9.496, 3.892], [11.834, 2.377, 5.731], [6.921, 0.534, 3.459], [4.996, 6.743, 0.266], [0.695, 5.758, 5.939], [1.181, 3.688, 2.441], [4.426, 3.008, 8.012]]}}, "run_times": ["melt and quench on the learned potential PET-MAD-S 1.6 (with VASP's single points, to correct its pressure), 6 runs (98 to 101 atoms): 6,161 to 9,582 s each on 4 vCPUs (AMD EPYC).", "r²SCAN+rVV10 relaxation in VASP, 6 runs (98 to 101 atoms): 356 to 2,754 s each on 16 vCPUs (AMD EPYC, Intel Xeon).", "r²SCAN response to a field in VASP, 4 runs (98 to 101 atoms): 1,983 to 8,737 s each on 16 vCPUs (AMD EPYC).", "r²SCAN response to a field in VASP (again, by damped steps, as the Born charges had missed their sum rule) (101 atoms): 2,978 s on 16 vCPUs (AMD EPYC).", "r²SCAN+rVV10 force constants in VASP, 2 runs (101 atoms): 490 to 979 s each on 16 vCPUs (AMD EPYC, Intel Xeon).", "r²SCAN+rVV10 elastic constants in VASP, 6 runs (98 to 101 atoms): 951 to 1,357 s each on 16 vCPUs (AMD EPYC, Intel Xeon).", "HSE06 levels in VASP, 4 runs (98 to 101 atoms): 252 to 315 s each on 16 vCPUs (AMD EPYC, Intel Xeon).", "r²SCAN optical spectrum in VASP, 4 runs (98 to 101 atoms): 486 to 1,113 s each on 16 vCPUs (AMD EPYC, Intel Xeon).", "r²SCAN response to a field in VASP (again, by damped steps, as the Born charges had missed their sum rule), with no result, 2 runs: 2,698 to 5,879 s each on 16 vCPUs (AMD EPYC, Intel Xeon)."]}